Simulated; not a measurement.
{"formula": "CdP4", "space_group": "P2_1/c", "property": "refractive index and optical absorption", "method": {"name": "r²SCAN by independent particles, moved to HSE06's gap, without excitons, local fields, phonons or spin–orbit coupling", "program": "dft", "known_error": "In our tests on 54 crystals with direct gaps over 1.2 eV, it missed the refractive index measured below the gap by 3% on average, while Abbe numbers were about a quarter too high, and absorption near the edge was often only half the measured."}, "notes": ["The onsets share the error of HSE06's gap. In our tests on 150 semiconductors to which it gave 1 to 4 eV, HSE06 missed the measured gap by 0.3 eV on average, and was up to about 1 eV too narrow in ionic ones.", "Coordinates of k are in the reciprocal axes of the conventional cell."], "caution": "Some of these results are doubtful; see the notes after them.", "structure": {"cell": {"a": 5.289, "b": 5.176, "c": 7.66, "beta": 99.41}, "sites": [["Cd", "2a", 0, 0, 0], ["P", "4e", 0.2623, 0.2104, 0.7519], ["P", "4e", 0.3995, 0.602, 0.1003]], "relaxed_in": "r²SCAN", "starting_structure": "a measured one from the Crystallography Open Database"}, "values": {"refractive_index_at_long_wavelengths": 3.28, "electronic_permittivity": 10.7, "refractive_index_at_589_nm": 3.79, "refractive_index_at_589_nm_by_polarisation": {"at 39° from a": 3.63, "along b": 3.84, "at 29° from c": 3.91}, "birefringence_at_long_wavelengths": 0.193, "birefringence_at_589_nm": 0.278, "abbe_number": null, "onset_of_direct_absorption_at_1_per_μm_eV": 1.34, "onset_above_band_gap_eV": 0.32, "onset_of_direct_absorption_at_10_per_μm_eV": 2.33, "direct_absorption_at_589_nm_per_μm": 7.1, "efficiency_of_an_ideal_solar_cell_0.5_μm_thick_by_direct_absorption_percent": 22.7}, "ground_state": {"method": "r²SCAN", "program": "dft", "energy_above_hull_meV_per_atom": 0, "magnetic_order": "none"}, "notes_on_the_results": {"notes": ["Every transition is moved up by 0.40 eV, which makes the least direct gap 1.20 eV, as in HSE06. The band gap in HSE06 is 1.03 eV, and without phonons nothing is absorbed between the two.", "The transition across r²SCAN's least direct gap, at a point near k = (0.05, 0, −0.02), is weak: its Kane energy 2|p|²/m is 0.68 eV, as a mean over polarisations. The first transition at that point whose mean Kane energy is 1 eV or more lies 1.53 eV higher.", "Some polarisation reaches 1 per μm at 1.20 eV, and at 1.73 eV all of them do, a spread of 0.52 eV. The first polarisation lies along b and the last at 20° from a, 90° apart.", "Up to 8 eV, the mean ε₂, smoothed, has a peak of 17 at 4.3 eV.", "Light of 589 nm lies above the direct gap, so the index there is the real part of a complex one, which we haven't tested and which can change fast with the wavelength. The mean index rises by 0.1778 from 656 to 486 nm, for an Abbe number of 15.7, which doesn't count, since the crystal absorbs at or near those wavelengths.", "Sunlight (AM1.5G) offers 46.8 mA/cm² above the band gap of 1.03 eV, of which a film 500 nm thick on a mirror, with no reflection at its front, absorbs 34.0 by direct transitions. With only the radiative loss of a perfect absorber with that gap, a film's efficiency would be 22.7%.", "The remaining notes are on the crystal's structure and ground state.", "At its size, the gap in r²SCAN is typically 20 to 40% too narrow, by our tests, and can be under half the real one."]}, "run_times": {"this_property": ["HSE06 single point with band energies (10 atoms, 72 k-points, bands at 6 k-points): 18 s on 16 vCPUs (AMD EPYC).", "r²SCAN single point with independent-particle optics, 2 runs (10 atoms, 168 k-points): 16 s (1 k-point for the optics, 15 empty bands) and 3.4 min (40 empty bands) on 4 vCPUs (AMD EPYC).", "Together these used 20 vCPU-minutes."]}}